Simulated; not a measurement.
{"formula": "Mg2ScTaN4", "space_group": "P2/m", "property": "spin–orbit splittings at the band edges", "method": {"name": "r²SCAN with spin–orbit coupling", "program": "dft", "known_error": "In our tests on 11 semiconductors with no atom heavier than tellurium, r²SCAN's split-off energies were typically 5% under the measured ones (in Carrier and Wei, arXiv:cond-mat/0403409), while its gaps are usually too narrow, and its spin splittings have had only one test against measurement (Sakano et al., arXiv:1205.3005)."}, "notes": ["The bands, and so the gap, were made self-consistent with spin–orbit coupling, with no atom moved.", "The crystal has an inversion, which with time reversal keeps every level twofold, so no band's spins are split."], "values": {"r²SCAN_gap_without_the_coupling_eV": 0.79, "r²SCAN_gap_with_the_coupling_eV": 0.79, "valence_top_at": "Γ", "conduction_bottom_at": "Γ", "valence_spin_splitting_meV": 0, "valence_spin_splitting_coefficient_α_eV_Å": 0, "conduction_spin_splitting_meV": 0, "conduction_spin_splitting_coefficient_α_eV_Å": 0}, "structure": {"cell": {"a": 5.36, "b": 3.119, "c": 5.409, "beta": 109.32}, "sites": [["Mg", "1a", 0, 0, 0], ["Mg", "1f", 0, 0.5, 0.5], ["Sc", "1e", 0.5, 0.5, 0], ["Ta", "1g", 0.5, 0, 0.5], ["N", "2m", 0.265, 0, 0.7409], ["N", "2n", 0.2662, 0.5, 0.2662]], "relaxed_in": "r²SCAN", "starting_structure": "a calculated one from the Alexandria database"}, "ground_state": {"method": "r²SCAN", "program": "dft", "energy_above_hull_meV_per_atom": 24, "magnetic_order": "none"}, "notes_on_the_results": {"notes": ["Without the coupling, the valence edge at Γ has three levels within 209 meV. With it, the second pair of levels there lies 61 meV lower than the first, and the third 215 meV lower. The closest fit to one threefold level has a split-off energy of 44 meV. That doesn't count as a value, since unrelated levels can fit so small an energy by chance.", "Without the coupling, the conduction edge isn't a threefold level that lies clear of the other bands, so it gets no split-off energy.", "The remaining notes are on the crystal's structure and ground state.", "At its size, the gap in r²SCAN is typically 20 to 40% too narrow, by our tests, and can be under half the real one."]}, "run_times": {"this_property": ["r²SCAN+SOC single point with band energies (8 atoms, 168 k-points, with a search for the band edges over many further k-points): 10 s on 16 vCPUs (AMD EPYC)."]}}